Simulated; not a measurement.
{"formula": "SrBi2SnS6", "space_group": "R3", "property": "lattice thermal conductivity", "of": {"temperature_K": 600}, "method": {"name": "the phonons' Boltzmann equation with three-phonon, four-phonon and isotope scattering, and wave-like tunnelling between branches, on forces from r²SCAN+rVV10", "program": "The DFT code, phono3py 4.13 and FourPhonon 1.3, with our own scripts for the force constants", "known_error": "In our tests near 300 K, some in PBEsol, crystals that were too anharmonic for this method or had imaginary modes came out at 0.3 to 4 times the measured value."}, "notes": ["The crystal is taken as perfectly ordered, and any mixing of its elements on one kind of site, as in a solid solution, would usually lower the conductivity, and greatly if their masses differ widely.", "An element's sites are numbered in the order in which the structure lists them.", "Wavevectors q are in the reciprocal axes of the conventional cell.", "The vibrations are calculated without spin–orbit coupling, which can shift them with such heavy atoms.", "The remaining notes are on the crystal's structure and ground state.", "Without spin–orbit coupling, the gap in r²SCAN+rVV10 of a compound of Pb, Bi or Po can be far wider than the real one, as it is in PbTe and Bi₂Te₃.", "With spin–orbit coupling a gap in r²SCAN+rVV10 is usually too narrow, so it needn't be nearer the real one than the gap without."], "caution": "Some of these results are doubtful; see the notes after them.", "values": {"conductivity_W_per_m_K": null}, "structure": {"cell": {"a": 7.027, "c": 18.532}, "sites": [["Sr", "3a", 0, 0, 0], ["Bi", "3a", 0, 0, 0.2047], ["Bi", "3a", 0, 0, 0.7132], ["Sn", "3a", 0, 0, 0.5136], ["S", "9b", 0.0382, 0.3371, 0.1102], ["S", "9b", 0.0629, 0.6836, 0.272]], "relaxed_in": "r²SCAN+rVV10", "starting_structure": "a calculated one from the Alexandria database"}, "ground_state": {"method": "r²SCAN+rVV10", "program": "dft", "energy_above_hull_meV_per_atom": 90, "magnetic_order": "none"}, "notes_on_the_results": {"notes": ["The conductivity isn't settled, since at 600 K the calculated widths of its phonons are on average 10.4% of their frequencies, and we trust this perturbation theory only up to 8%. The fitted force constants give no imaginary phonon.", "The solution itself came to 0.84 W/(m K), as a mean over directions. That and the figures below may be far off, and count as no values. In our tests, crystals that were too anharmonic mostly came out at 0.4 to 0.9 times their measured conductivities, but CuI at 4 times. The force constants were fitted to the forces in 142 randomly displaced supercells, with Born charges found by perturbation theory with r²SCAN.", "By direction, the solution came to 0.81 W/(m K) in the plane of a and b, and 0.90 along c.", "The heat capacity is 1.54 MJ/(m³ K). In displacements as large as classical thermal motion's, the cubic forces are 28% of the harmonic ones. The strongest bonds set that figure, which says little of a loosely held atom. Over all the modes, most of which carry little heat, the phonons' widths are on average 10.4% of their frequencies. Four-phonon collisions make 16% of the scattering of those that carry the heat.", "Half of the heat is carried by phonons below 31 cm⁻¹, and nine tenths below 103, in a spectrum that reaches 311. Half is carried by free paths of over 8.2 nm, in modes that hold 0.94% of the heat capacity. Half is carried by phonons that are faster than 1.7 km/s, and half by those that live longer than 4.3 ps. These medians follow whichever modes still carry the heat, so more scattering can raise them.", "By frequency, in steps of 20 cm⁻¹ from zero, the shares of the heat are 29, 36, 9, 6, 10, 4, 2 and 1%, with 5% above 160. By branch, counted from the lowest at each wavevector, the first 6 carry 22, 29, 18, 2, 2 and 3%, and the other 24 together 24%.", "These are the 8 modes with the largest shares of the heat on this mesh of 1,089 wavevectors, each with its number of equivalent wavevectors, its frequency, speed and lifetime, and their joint share: branch 3 at q = (1/11, 0, 0), ×6, 19 cm⁻¹, 3.9 km/s, 9.2 ps, 4.1%; branch 2 at q = (1/11, 0, 0), ×6, 11 cm⁻¹, 2.1 km/s, 30 ps, 4.1%; branch 1 at q = (1/11, 0, 0), ×6, 8 cm⁻¹, 1.7 km/s, 41 ps, 3.4%; branch 2 at q = (0, 1/11, 1/3), ×6, 14 cm⁻¹, 2.0 km/s, 22 ps, 2.8%; branch 3 at q = (0, 0, 1/3), ×2, 22 cm⁻¹, 3.5 km/s, 16 ps, 2.7%; branch 3 at q = (0, 1/11, 1/3), ×6, 31 cm⁻¹, 3.6 km/s, 6.1 ps, 2.4%; branch 3 at q = (1/11, 0, 1/3), ×6, 30 cm⁻¹, 3.6 km/s, 5.6 ps, 2.2%; branch 1 at q = (0, 1/11, 1/3), ×6, 13 cm⁻¹, 1.7 km/s, 20 ps, 1.8%. The modes nearest Γ also stand for the longer waves that the mesh misses, so their shares, and those of the lowest frequencies, depend on the mesh. The four-phonon rates are sampled at random, so the lifetime and share of a mode that is scattered mostly that way can be far off.", "It would be 11% higher without four-phonon scattering, the same with one isotope of each element, and the same by relaxation times, which treat every collision as resisting the flow. Tunnelling between modes gives 44% of it, or 0.37 W/(m K), which is left out of the shares of the heat above. Our own correction for the longest sound waves, which phono3py's mesh samples poorly, gives 7% of the conductivity. In grains of 100 nm, whose walls scatter every phonon, it is 0.77 W/(m K), or 92% as much. That includes 0.37 W/(m K) of tunnelling, which was calculated again with the walls' scattering added to the modes' widths. Of the heat in those grains, tunnelling aside, half is carried below 33 cm⁻¹ and nine tenths below 108, and the lowest three branches carry 64%. With tunnelling, the conductivity within such a grain is 0.75 W/(m K) along a, 0.75 along b and 0.81 along c. Tunnelling isn't calculated again for the mean values without four-phonon scattering and with one isotope of each element, but is held at 0.37 W/(m K).", "By the fitted force constants, the lowest optical mode at Γ is 53 cm⁻¹, moving the atoms mostly perpendicular to c, with 78% of its kinetic energy on Bi (47% on Bi2 and 31% on Bi1) and 10% on Sn; and the lowest mode of the waves that double the cell, at q = (1/2, 0, 1/2), is 25 cm⁻¹, with 42% of its kinetic energy on Bi (24% on Bi2 and 18% on Bi1), 32% on S (22% on S2 and 10% on S1), 14% on Sr and 11% on Sn. Under 40 cm⁻¹ the fit can be off by tens of cm⁻¹, and can hide a weak instability. A mode can be low because its atoms are heavy, so these shares needn't show which atom is held most loosely.", "At 600 K its phonons are strongly damped. Heat then also shifts their frequencies, which is left out, and can change the value by a third or more.", "A separate calculation of its harmonic spectrum, by frozen waves, found no imaginary mode at its own wavevectors."]}, "run_times": {"this_property": ["Drawing of randomly displaced supercells: 1 s on 4 vCPUs (AMD EPYC).", "r²SCAN+rVV10 single point, 146 runs: from 6 s (30 atoms, 9 k-points) to 28 s (50 atoms, 12 k-points) on 16 vCPUs (AMD EPYC), summing to 28 min.", "r²SCAN DFPT permittivity and Born charges with their ground state (10 atoms, 4×4×4 k-mesh, further k-points of its own for the field's response): 20 s on 16 vCPUs (AMD EPYC).", "phono3py and FourPhonon, phonon Boltzmann transport with three-phonon scattering and randomly sampled four-phonon processes, after a fit of force constants to given forces (10 atoms, 1,089 three-phonon q-points): 3.4 min on 16 vCPUs (AMD EPYC).", "Together these used 8.6 vCPU-hours."]}}